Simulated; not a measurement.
{"formula": "Na2Sc3Cl8", "space_group": "Cm", "property": "magnetic ground state among collinear orders", "method": {"name": "r²SCAN", "program": "dft", "known_error": "On insulators without a U in our tests, it told rightly whether a magnet has a net moment or is an antiferromagnet in 124 of 135, missed measured ordered moments by 0.4 μB on average, and gave an order to 9 of 22 that really have none. Its competing phases and elements may have used any of our builds. Put on one zero, their energies agreed within 0.13 meV per atom in nine of ten, but about one magnetic run in fifty ended in another state."}, "notes": ["The moments are spins alone, and a site's is that within a sphere whose radius is about 0.4 of its atom's shortest bond.", "A label such as Sc1 counts that element's sites, in the structure's order."], "caution": "Some of these results are doubtful; see the notes after them.", "structure": {"cell": {"a": 13.959, "b": 7.29, "c": 6.325, "beta": 102.54}, "sites": [["Na", "2a", 0, 0, 0], ["Na", "2a", 0.4613, 0, 0.2814], ["Sc", "2a", 0.7232, 0, 0.0658], ["Sc", "4b", 0.2228, 0.2727, 0.6349], ["Cl", "2a", 0.1167, 0, 0.7161], ["Cl", "2a", 0.3219, 0, 0.5188], ["Cl", "2a", 0.5895, 0, 0.713], ["Cl", "2a", 0.8329, 0, 0.4804], ["Cl", "4b", 0.1172, 0.2657, 0.2333], ["Cl", "4b", 0.3457, 0.2566, 0.0003]], "relaxed_in": "r²SCAN", "starting_structure": "a calculated one from the Alexandria database"}, "values": {"magnetic_order": "antiferromagnetic", "kind_of_order_is_decided_in_this_method": true, "net_moment_μB_per_formula_unit": 0.0, "site_moments_μB": {"Sc1": [0.61, -0.61], "Sc2": [0.57, -0.57], "Cl3": [0.04, -0.04]}, "list_of_orders": [{"order": "parallel spins", "energy_meV_per_magnetic_atom": 0}, {"order": "spins opposed in none of the Sc–Sc pairs at 3.56 Å, all at 3.99 Å and half at 7.03 Å", "energy_meV_per_magnetic_atom": 0.4}, {"order": "spins opposed in none of the Sc–Sc pairs at 3.56 Å, none at 3.99 Å and all at 7.03 Å", "energy_meV_per_magnetic_atom": 0.6}, {"order": "the ground state's order (spins opposed in half of the Sc–Sc pairs at 3.56 Å, none at 3.99 Å and none at 7.03 Å)", "energy_meV_per_magnetic_atom": 4.1}]}, "ground_state": {"method": "r²SCAN", "program": "dft", "energy_above_hull_meV_per_atom": 30}, "notes_on_the_results": {"notes": ["By their coarse meshes of k-points, the list's energies can be several meV off.", "The crystal's relaxation began in space group C2/m with 13 atoms in the primitive cell, and didn't keep that symmetry.", "Spins are parallel out to 3.31 Å, and opposed in all of the Sc1–Sc2 pairs at 3.96 Å and in none of the Sc2–Sc2 pairs at 3.98 Å. The spins form (001) layers 2.7 to 3.5 Å apart, two up and two down.", "This is the lowest state found from 15 collinear starts. The list's distances and energies, per Sc, are from rougher runs with fewer k-points, on the structure relaxed from parallel spins. With the two compared states relaxed and with the full k-points, this state lies 70 meV per Sc below parallel spins. The list leaves out further states, from +4.2 up. In the list, the states at 0, +0.4 and +0.6 are metals.", "This order ends lower than in the list, after a relaxation that strains the crystal by up to 1.8% and shifts atoms by up to 0.32 Å.", "Without a U, the gap in r²SCAN of a compound with moments on an open d shell can be several times too narrow."]}}